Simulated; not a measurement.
{"formula": "FeSe2", "space_group": "Pnnm", "property": "relaxed structure and ground state", "method": {"name": "revPBE", "program": "dft", "in_general": "The crystal is relaxed with density functional theory in a plane-wave PAW code, using revPBE, a GGA functional, with spin. DFT starts from a learned potential's guess (PET-MAD or PET-OMat) where that lies near the starting structure, and from the starting structure too where the guess goes far. A few collinear magnetic orders are tried wherever a moment survives, and the relaxation keeps the starting symmetry unless such an order lowers it. All this is at 0 K, for perfectly ordered crystals, without zero-point energy, spin–orbit coupling, a Hubbard U or long-range dispersion forces."}, "values": {"volume_Å3_per_atom": 16.94, "density_g_per_cm3": 6.98, "formation_energy_eV_per_atom": -0.249, "band_gap_eV": 0.36, "least_direct_gap_eV": 0.81, "magnetic_order": "none"}, "structure": {"cell": {"a": 4.832, "b": 5.811, "c": 3.621}, "sites": [["Fe", "2a", 0, 0, 0], ["Se", "4g", 0.218, 0.3678, 0]], "relaxed_in": "revPBE", "starting_structure": "a measured one from the Crystallography Open Database", "before_relaxation": {"space_group": "Pnnm", "cell": {"a": 4.788, "b": 5.778, "c": 3.582}, "sites": [["Fe", "2a", 0, 0, 0], ["Se", "4g", 0.2148, 0.3692, 0]]}}, "measured": ["Measured at 198 K: a = 4.788 Å, b = 5.778 Å and c = 3.582 Å (Lavina et al., Crystals, 2018; COD 9017436). The relaxed volume is 2.6% larger. In the measured cell, the relaxed fractional coordinates put every atom within 0.02 Å of its measured place."], "notes_on_the_results": {"notes": ["Relaxed FeSe₂: space group Pnnm, 6 atoms in the primitive cell, 16.94 Å³ per atom, 6.98 g/cm³", "Neighbours: Fe has 6 Se (2 at 2.38 and 4 at 2.39 Å) [FeSe₆ octahedron, angles 82 to 98°]. Se has 3 Fe (1 at 2.38 and 2 at 2.39 Å) and 1 Se at 2.61 Å. The shortest Fe–Fe distance is 3.62 Å.", "Formation energy: −0.249 eV per atom, from ferromagnetic bcc Fe (space group Im-3m) and trigonal Se (space group P3_121).", "Magnetism: no moments. No lower state came from starting with parallel or opposed spins.", "Band gap (revPBE): 0.36 eV, indirect, from a point near k = (0.36, 0, 0) to the zone-boundary point k = (0, 0.5, 0.5). The least direct gap is 0.81 eV, at a point near k = (0, 0.44, 0.36). Here k is in the reciprocal axes of the conventional cell."]}, "run_times": {"this_calculation": ["revPBE single point, 13 runs: from 4 s (6 atoms, 120 k-points, spin-polarised, light settings) to 5.7 min (6 atoms, 280 k-points, spin-polarised, light settings) on 4 vCPUs, summing to 16 min.", "revPBE single point (12 atoms, 144 k-points, spin-polarised, light settings): 3.9 min on 16 vCPUs (Intel Xeon).", "revPBE relaxation (6 atoms, 200 k-points, 7 steps): 39 s on 4 vCPUs (Intel Xeon).", "revPBE single point with band energies, 5 runs (6 atoms, 224 k-points): from 3 s (bands at 15 k-points) to 9 s (bands at 214 k-points) on 4 vCPUs (AMD EPYC), summing to 25 s.", "Together these used 2.2 vCPU-hours."]}}